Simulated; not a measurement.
{"formula": "Gd2GeB2O8", "space_group": "Pbcn", "property": "a calculation that gave no result", "of": {"calculation": "magnetocrystalline anisotropy", "settings": {"functional": "r2SCAN", "self-consistent": true}}, "method": {"name": "magnetocrystalline anisotropy, for the crystal as relaxed in r²SCAN", "program": "dft"}, "notes": ["The remaining notes are on the crystal's structure and ground state.", "The gap in r²SCAN is typically 20 to 30% too narrow, by our tests.", "r²SCAN can choose the wrong magnetic order, or give one to a crystal that really has none."], "caution": "The crystal's structure or ground state is in some doubt; see the notes after the results.", "structure": {"cell": {"a": 13.518, "b": 4.421, "c": 9.337}, "sites": [["Gd", "8d", 0.1401, 0.0414, 0.0257], ["Ge", "4c", 0, 0.5748, 0.25], ["B", "8d", 0.2003, 0.4692, 0.2965], ["O", "8d", 0.0045, 0.2033, 0.9019], ["O", "8d", 0.1067, 0.343, 0.2327], ["O", "8d", 0.1922, 0.4622, 0.45], ["O", "8d", 0.2159, 0.2178, 0.7413]], "relaxed_in": "r²SCAN", "starting_structure": "a measured one from the Crystallography Open Database"}, "ground_state": {"method": "r²SCAN", "program": "dft", "energy_above_hull_meV_per_atom": 0, "magnetic_order": "antiferromagnetic", "kind_of_order_is_decided_in_this_method": false}, "notes_on_the_results": {"notes": ["The anisotropy is not settled, since the spins' response to spin–orbit coupling comes out unstable. An unstable response may be the method's fault, or the calculated collinear order may be no minimum.", "The remaining notes are on the crystal's structure and ground state.", "The magnetic order is undecided, since the lowest states are too close to rank with confidence.", "The gap depends on the order: in r²SCAN and on the same k-points, another state, with a net moment of 3.5 μB per formula unit, has a gap that is 0.06 eV narrower."]}, "run_times": {"this_calculation": ["r²SCAN single point with force-theorem magnetic anisotropy, stopped by an error, 3 runs (52 atoms, 20 k-points, spin-polarised): 4.1 to 6.0 min each on 16 vCPUs (AMD EPYC), summing to 15 min."]}}